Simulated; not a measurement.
{"formula": "Ti4GeC2As", "space_group": "P-6m2", "property": "orbital make-up of the electronic states", "method": {"name": "r²SCAN, with Löwdin's projections of the states", "program": "our DFT code", "known_error": "In our tests on 61 crystals, our DFT code and VASP agreed within 0.05 eV on a centre and 1 point on a share nine times in ten, but another choice of orbitals often changes a share by 10 to 60% of itself, and typically moves a centre by 0.1 eV, or by 0.3 for an early metal's d and 0.7 for a metal's p."}, "notes": ["Our DFT code projects the states on free atoms' orbitals, made orthogonal by Löwdin's method, and our own script averages over energy, so counts and shares are approximate.", "A shell's centre is the mean energy of the middle 80% of its filled states, over all its element's atoms, and its marks are the means around their 10% and 90% points. Its count includes its share of the bonds, so a formally empty shell has one too.", "Energies are from the Fermi level, and states are counted down to −17 eV. A shell may have gaps between its marks, so its centre is a mean and needn't be a level. Weight in a distant band can pull a mark far out, and the centre too.", "Densities of states are of both spins, and are converged to about 5%, except beside narrow peaks and in dips. Those at the Fermi level are averaged over about 0.1 eV, so beside a steep edge they take in its tail.", "The rest of the states lies in shells that aren't named, such as most elements' outer s, or in no orbital, as between the atoms. Most metals' empty p shells aren't projected on, so their neighbours' counts and shares take in part of that weight."], "structure": {"cell": {"a": 3.149, "c": 12.391}, "sites": [["Ti", "2g", 0, 0, 0.3499], ["Ti", "2h", "1/3", "2/3", 0.1659], ["Ge", "1a", 0, 0, 0], ["C", "2i", "2/3", "1/3", 0.257], ["As", "1d", "1/3", "2/3", 0.5]], "relaxed_in": "r²SCAN", "starting_structure": "a calculated one from the Open Quantum Materials Database"}, "values": {"filled_shells": {"Ti 3d": {"electrons_per_atom": 2.8, "centre_eV": -2.62, "lower_mark_eV": null, "upper_mark_eV": -0.4}, "Ge 4s": {"electrons_per_atom": 1.5, "centre_eV": -8.65, "lower_mark_eV": -10.7, "upper_mark_eV": -4.9}, "Ge 4p": {"electrons_per_atom": 2.9, "centre_eV": -3.0, "lower_mark_eV": null, "upper_mark_eV": -1.4}, "C 2p": {"electrons_per_atom": 3.4, "centre_eV": -3.51, "lower_mark_eV": -5.0, "upper_mark_eV": -2.5}, "As 4s": {"electrons_per_atom": 1.6, "centre_eV": -11.37, "lower_mark_eV": -13.1, "upper_mark_eV": -8.1}, "As 4p": {"electrons_per_atom": 3.7, "centre_eV": -3.54, "lower_mark_eV": -6.1, "upper_mark_eV": -0.8}}, "states_at_the_fermi_level_per_eV_per_atom": 0.35, "mean_states_per_eV_per_atom_in_ranges_from_the_fermi_level": {"−1.5 to 0 eV": 0.38, "−0.3 to 0 eV": 0.49, "0 to 0.3 eV": 0.38, "0 to 1.5 eV": 0.51}, "shares_at_the_fermi_level_percent": {"Ti 3d": 82, "As 4p": 9, "Ge 4p": 4, "C 2p": 2, "the rest": 3}, "states_at_the_fermi_level_per_eV_per_atom_of_its_element": {"Ti 3d": 0.57, "Ge 4s": 0.008, "Ge 4p": 0.12, "C 2p": 0.027, "As 4s": 0.004, "As 4p": 0.24}}, "ground_state": {"method": "r²SCAN", "program": "our DFT code", "energy_above_hull_meV_per_atom": 32, "magnetic_order": "none"}, "notes_on_the_results": {"notes": ["Part of Ti 3d lies far down, among the s bands, which pull its lower mark down to −7.2 eV, so that isn't given as a value.", "Part of Ge 4p lies far down, among the s bands, which pull its lower mark down to −6.9 eV, so that isn't given as a value.", "Within 1.5 eV of the Fermi level the density of states, per eV and atom and averaged over about 0.1 eV, is highest (0.69) at +1.40 eV. Within 1.5 eV of the Fermi level it is lowest (0.26) at −0.80 eV."]}, "run_times": {"this_property": ["Our DFT code, r²SCAN single point with density of states (8 atoms, 507 k-points, 3,456-point k-mesh for the density of states): 53 s on 4 vCPUs (AMD EPYC)."]}}